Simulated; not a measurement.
{"conductor": "Ir (fcc)", "grain_boundary": "asymmetric 22.6° boundary (13 -11 3)/(7 13 -9) (Σ13)", "series": ["Asymmetric high-angle grain boundaries in Ir (fcc)", "The asymmetric 22.6° boundary (13 -11 3)/(7 13 -9) (Σ13) in cubic conductors"], "method_of_the_energies": "Plane-wave PAW DFT in our DFT code, at 0 K, without vibrations or spin–orbit coupling. The periodic cell has 132 atoms, and two boundaries about 15 Å apart, which an inversion makes alike. r²SCAN relaxed its atoms (to 0.015 eV/Å, on a coarser mesh, and without the program's test for saddles) and its third vector. The energies are single points on a mesh of 30 k-points in the whole zone, in a single layer along the normal, with a Gaussian smearing of 0.15 eV extrapolated to none, and with the search for lower electronic states on. Those in PBEsol and RPBE are on r²SCAN's structures, scaled evenly to each method's own bulk volume. The plane waves fade out smoothly around 570 eV in r²SCAN, 450 eV in PBEsol and 450 eV in RPBE. The boundary's energy is the excess over the perfect crystal, on the same k-points in the plane, so that much of their error cancels.", "method_of_the_resistance": "Landauer transmission at zero bias between two semi-infinite perfect crystals, from plane-wave PAW DFT in our DFT code, in r²SCAN, PBEsol, LAK (the meta-GGA of Lebeda, Aschebrock and Kümmel) and PBEsol+SOC (with spin–orbit coupling), all on one structure. The junction's potential comes from a slab of 201 atoms, with about 15 Å or more of each crystal, k-points that span 38 Å or more, a Gaussian smearing of 0.1 eV and no search for lower electronic states. Each crystal's potential comes from a bulk run of its own. The plane waves fade out smoothly around 570 eV in r²SCAN, 330 eV in PBEsol, 570 eV in LAK and 330 eV in PBEsol+SOC. The conductance per area, G, is averaged over the electrons' energies at 300 K, with the atoms at rest, and is summed over 86 inequivalent k-points in r²SCAN, on a fixed mesh of 14×12. With G₁ and G₂ the perfect crystals' ballistic conductances, the specific resistance is 1/G − (1/G₁ + 1/G₂)/2, a formula that takes the arriving electrons' directions to be randomised. 1 fΩ m² is 10⁻¹⁵ Ω m². The junction is one boundary of the periodic cell, cut midway to the next on each side, and not relaxed again. The program's second, refined self-consistent run was left out.", "structure_found_by": "Learned potentials only proposed the structures. 2 independent searches, and one more from their best, made 4,332 trials on the learned NEP89 and PET-MAD-XS, many with annealing, that varied the grains' slide and the boundary's number of atoms. The learned PET-MAD ranked the best. r²SCAN relaxed 5 candidates, and this is the lowest that ended soundly, as the relaxation's mesh ranked them. No larger repeat was tried, and the search kept the boundary to a layer about 10 Å thick.", "tests": "These tests began from our usual meshes, which have a single layer of k-points along the normal. We tested one randomly drawn high-angle boundary in each of nine conductors, in r²SCAN. Grains about 1.7 times as thick changed the energy by at most 3%. Outside MoSi2, they changed the resistance by 4% in Cu and by under 2% in the rest. In six, 18 Å of each crystal in place of 11, and a finer sum over k-points, each changed the resistance by under 1%. MoSi2's changed by 7% with a longer slab and by 2% with a finer sum. Searches twice as long, from other seeds, changed the energy by at most 1.9% for eight boundaries in elemental metals and eight in compounds, but two of their resistances by 5 and 9%. For one boundary each in CoAl, RhAl, IrAl, NiSi and NiSi2, 22 Å of each crystal in place of 15 changed the resistance by at most 0.4%, though a crystal's potential had strayed by up to 0.5 eV. On 15 ordered grain boundaries in 11 conductors, 25 Å of each crystal in the slab changed the resistance by at most 0.5%. As a second code, SIESTA with TBtrans repeated 21 of our smaller general boundaries and faults in PBEsol, on the same structures and by the same formula. Of those, 9 had guests, and all were drawn at random. Our DFT code's whole resistance differed from SIESTA's by a median 0.9%, and by at most 19%.", "lab_check": "This method missed its lab check. As a share of what measured polycrystals show for each boundary crossed, which is itself uncertain by up to twofold, the median resistance of three to five clean general boundaries was about 110% in Al, 30% in Cu and 30% in Ni. Against less certain measurements it was about 110% in Ag, 50% in Au and 90% in Mo. In Zn the search gave too few boundaries to compare. Earlier studies by this method missed too, as real boundaries in bulk metals resisted more than the calculated ones. These energies haven't been compared with measurements.", "geometry": {"chosen": "At random, from the boundaries with unlike planes on the two sides that fit a small periodic cell, are turned by over 15° and lie over 10° from a symmetric one, leaving out those near Σ3 to Σ11. It stands for a general boundary, but isn't a draw from a real film's.", "lower grain": {"plane": "(13 -11 3)", "along_x": "[-1 -2 -3]"}, "upper grain": {"plane": "(7 13 -9)", "along_x": "[-2 -1 -3]"}, "disorientation_deg": 22.6, "that_smallest_equivalent_rotation's_axis_from_the_boundary's_normal_deg": 41, "sigma": 13, "largest_strain_of_either_grain_in_the_plane_percent": 0.0, "r²SCAN_lattice_constants_A": [3.845, 3.845, 3.845]}, "energy_J_m2": {"r²SCAN": 1.63, "PBEsol": 1.76, "RPBE": 1.48}, "resistance": {"r²SCAN": {"specific_resistance_fOhm_m2": 0.553, "conductance_per_fOhm_m2": 0.945, "perfect_crystal's_ballistic_conductance_per_fOhm_m2": {"lower grain": 2.0, "upper grain": 1.96}, "percent_of_channels_reflected": {"lower grain": 52.7, "upper grain": 51.7}, "percent_that_must_reflect_for_want_of_a_channel_at_the_same_wavevector_of_this_cell": {"lower grain": 5.0, "upper grain": 3.0}, "change_in_the_resistance_on_every_other_k_point_percent": -0.6}, "PBEsol": {"specific_resistance_fOhm_m2": 0.539, "conductance_per_fOhm_m2": 0.9618, "perfect_crystal's_ballistic_conductance_per_fOhm_m2": {"lower grain": 2.02, "upper grain": 1.98}, "percent_of_channels_reflected": {"lower grain": 52.4, "upper grain": 51.3}, "percent_that_must_reflect_for_want_of_a_channel_at_the_same_wavevector_of_this_cell": {"lower grain": 5.0, "upper grain": 3.0}, "change_in_the_resistance_on_every_other_k_point_percent": -0.9}, "LAK": {"specific_resistance_fOhm_m2": 0.579, "conductance_per_fOhm_m2": 0.9153, "perfect_crystal's_ballistic_conductance_per_fOhm_m2": {"lower grain": 1.97, "upper grain": 1.93}, "percent_of_channels_reflected": {"lower grain": 53.5, "upper grain": 52.5}, "percent_that_must_reflect_for_want_of_a_channel_at_the_same_wavevector_of_this_cell": {"lower grain": 5.0, "upper grain": 3.0}, "change_in_the_resistance_on_every_other_k_point_percent": -0.2}, "PBEsol+SOC": {"specific_resistance_fOhm_m2": 0.586, "conductance_per_fOhm_m2": 0.898, "perfect_crystal's_ballistic_conductance_per_fOhm_m2": {"lower grain": 1.91, "upper grain": 1.87}, "percent_of_channels_reflected": {"lower grain": 53.1, "upper grain": 52.1}, "percent_that_must_reflect_for_want_of_a_channel_at_the_same_wavevector_of_this_cell": {"lower grain": 5.0, "upper grain": 3.0}, "change_in_the_resistance_on_every_other_k_point_percent": -1.0}}, "its_range_across_methods_as_percent_of_their_mean": 8.2, "resistivity_that_one_such_boundary_across_a_line_every_10_nm_would_add_uOhm_cm": {"r²SCAN": 5.53, "PBEsol": 5.39, "LAK": 5.79, "PBEsol+SOC": 5.86}, "resistance_over_that_of_a_wall_that_scatters_every_electron_at_random": {"r²SCAN": 1.1, "PBEsol": 1.1, "LAK": 1.1, "PBEsol+SOC": 1.1}, "copper_by_the_same_methods": {"of": "the same boundary", "specific_resistance_fOhm_m2": {"r²SCAN": 0.182, "PBEsol": 0.183, "LAK": 0.185}, "this_one's_over_that": {"r²SCAN": 3.0, "PBEsol": 2.9, "LAK": 3.1}}, "another_form_of_this_boundary": {"about": "In r²SCAN, the highest form on which one of the searches ended, as the relaxation's mesh ranked them.", "energy_J_m2": 1.64, "specific_resistance_fOhm_m2": 0.572}, "the_boundary": {"about": "In r²SCAN, against the perfect crystal with as many atoms. An atom is disturbed if its dozen or so nearest neighbours lie, as a root mean square, over 0.27 Å from their places on either side.", "repeat's_area_A2": 63.9, "excess_volume_A3_per_A2": 0.31, "disturbed_atoms_per_nm2": 32.9, "thickness_of_their_layer_A": 5.2, "change_in_pairs_within_3.28_A_per_nm2": {"Ir–Ir": -17.2}, "shortest_distances_A": {"Ir–Ir": {"here": 2.43, "in_the_bulk": 2.72}}, "roomiest_hole's_distance_to_its_atoms_A": {"here": 2.28, "in_the_bulk": 1.92}}, "structure": {"repeat_in_the_plane_A": [[7.1933, 0.0, 0.0], [-1.5414, 8.8846, 0.0]], "lower_crystal": {"fills_the_heights_below_A": -0.111, "vectors_A": [[-7.1933, 0.0, 0.0], [1.5414, -8.8846, 0.0], [-1.5414, 2.2286, 0.2224]], "atoms_A": [["Ir", 2.826, 4.442, 0.0]]}, "atoms_between_A": [["Ir", 2.826, 4.442, 0.0], ["Ir", 1.278, 6.667, 0.207], ["Ir", 1.283, 0.015, 0.43], ["Ir", -0.253, 2.242, 0.665], ["Ir", 5.398, 4.475, 0.906], ["Ir", 3.841, 6.7, 1.142], ["Ir", 3.847, 0.038, 1.328], ["Ir", 2.307, 2.269, 1.504], ["Ir", 0.763, 4.499, 1.766], ["Ir", -0.775, 6.729, 2.009], ["Ir", 6.434, 0.086, 2.234], ["Ir", 4.891, 2.304, 2.441], ["Ir", 3.327, 4.526, 2.653], ["Ir", 1.781, 6.752, 2.893], ["Ir", 1.782, 0.088, 3.119], ["Ir", 0.261, 2.333, 3.339], ["Ir", 5.917, 4.577, 3.567], ["Ir", 4.399, 6.839, 3.785], ["Ir", 4.408, 0.136, 4.008], ["Ir", 2.827, 2.332, 4.148], ["Ir", 1.258, 4.582, 4.46], ["Ir", -0.286, 6.825, 4.718], ["Ir", 6.92, 0.187, 4.986], ["Ir", 5.395, 2.397, 5.093], ["Ir", 3.88, 4.618, 5.266], ["Ir", 2.398, 6.839, 5.445], ["Ir", 2.39, 0.165, 5.718], ["Ir", 0.733, 2.403, 6.022], ["Ir", -0.805, 4.599, 6.362], ["Ir", 3.294, 2.565, 6.653], ["Ir", 1.79, 4.873, 6.999], ["Ir", 4.417, 6.242, 7.198], ["Ir", -0.127, 7.023, 7.376], ["Ir", 2.39, 7.985, 7.718], ["Ir", 4.995, 8.771, 7.736], ["Ir", 1.846, 0.792, 8.145], ["Ir", 4.596, 1.535, 8.426], ["Ir", -0.18, 2.467, 8.528], ["Ir", 4.985, 4.176, 8.872], ["Ir", 2.404, 3.318, 8.941], ["Ir", 0.347, 5.039, 9.175], ["Ir", 2.936, 5.893, 9.386], ["Ir", 5.508, 6.764, 9.586], ["Ir", 0.862, 7.632, 9.866], ["Ir", 3.454, 8.458, 10.11], ["Ir", 0.339, 0.468, 10.309], ["Ir", 2.938, 1.304, 10.586], ["Ir", 5.497, 2.195, 10.781], ["Ir", 0.841, 3.041, 11.012], ["Ir", 3.455, 3.915, 11.228], ["Ir", 5.997, 4.777, 11.406], ["Ir", 1.382, 5.638, 11.614], ["Ir", 3.97, 6.482, 11.871], ["Ir", -0.67, 7.361, 12.075], ["Ir", 1.914, 8.201, 12.328], ["Ir", 6.017, 0.184, 12.561], ["Ir", 1.388, 1.051, 12.761], ["Ir", 3.964, 1.912, 13.007], ["Ir", 6.52, 2.779, 13.225], ["Ir", 1.896, 3.639, 13.423], ["Ir", 4.467, 4.492, 13.675], ["Ir", -0.172, 5.355, 13.851], ["Ir", 2.405, 6.21, 14.087], ["Ir", 4.971, 7.072, 14.311], ["Ir", 0.355, 7.938, 14.526], ["Ir", 2.925, 8.8, 14.771], ["Ir", 7.035, 0.781, 14.988]], "upper_crystal": {"fills_the_heights_above_A": 15.099, "vectors_A": [[-7.1933, 0.0, 0.0], [1.5414, -8.8846, 0.0], [2.569, 0.8617, 0.2224]], "atoms_A": [["Ir", -0.158, 0.781, 14.988]]}}, "run_times": ["r²SCAN relaxation of the bulk, in our DFT code (1 atoms): 6 s on 16 vCPUs (AMD EPYC).", "search for the boundary's low forms, on the learned potentials NEP89, PET-MAD-XS and PET-MAD, 3 runs: 1,839 to 1,849 s each on 32 vCPUs (AMD EPYC, Intel Xeon).", "r²SCAN relaxation of a form of the boundary, in our DFT code, 5 runs (132 atoms): 241 to 464 s each on 16 vCPUs (AMD EPYC, Intel Xeon).", "r²SCAN single points of the grains' perfect crystals, in our DFT code, 2 runs (1 atoms): 11 to 34 s each on 16 vCPUs (AMD EPYC).", "r²SCAN single point of the bicrystal, in our DFT code, 2 runs (132 atoms): 2,646 to 2,683 s each on 32 vCPUs (AMD EPYC 9755).", "PBEsol relaxation of the bulk, in our DFT code (1 atoms): 6 s on 16 vCPUs (AMD EPYC).", "PBEsol single point of the bicrystal, in our DFT code (132 atoms): 542 s on 32 vCPUs (AMD EPYC).", "PBEsol single points of the grains' perfect crystals, in our DFT code (1 atoms): 31 s on 16 vCPUs (Intel Xeon 6975P-C).", "RPBE relaxation of the bulk, in our DFT code (1 atoms): 9 s on 16 vCPUs (AMD EPYC).", "RPBE single point of the bicrystal, in our DFT code (132 atoms): 687 s on 32 vCPUs (Intel Xeon).", "RPBE single points of the grains' perfect crystals, in our DFT code (1 atoms): 36 s on 16 vCPUs (AMD EPYC 9755).", "r²SCAN transmission in our DFT code, 2 runs (201 atoms): 6,208 to 11,433 s each on 32 vCPUs (AMD EPYC 9755, Intel Xeon).", "PBEsol transmission in our DFT code (201 atoms): 1,499 s on 32 vCPUs (AMD EPYC).", "LAK transmission in our DFT code (201 atoms): 9,956 s on 32 vCPUs (Intel Xeon).", "PBEsol+SOC transmission in our DFT code (201 atoms): 773 s on one H100."]}